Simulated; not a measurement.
{"formula": "Mg3Au2Ga", "space_group": "P4/mmm", "property": "Mössbauer parameters", "of": {"nucleus": "197Au"}, "method": {"name": "r²SCAN", "program": "dft", "known_error": "Those of linear gold(I) were 11 to 38% too small, and those of square-planar gold(III) up to 1.9 mm/s off, most of all where the measured one is near zero."}, "notes": ["Spin–orbit coupling is left out, which can move the gradients at and beside Au. In our tests it moved some heavy elements' by next to nothing, and Bi's in Bi₂Se₃ by over half.", "The line was fitted to shifts from −1.47 to +2.45 mm/s, so one outside that range may be further off."], "caution": "Some of these results are doubtful; see the notes after them.", "values": {"sites": {"Au": {"isomer_shift_mm_per_s": null, "quadrupole_splitting_mm_per_s": 0.11}}}, "structure": {"cell": {"a": 3.28, "c": 9.962}, "sites": [["Mg", "1a", 0, 0, 0], ["Mg", "2g", 0, 0, 0.3241], ["Au", "2h", 0.5, 0.5, 0.1654], ["Ga", "1d", 0.5, 0.5, 0.5]], "relaxed_in": "r²SCAN", "starting_structure": "a calculated one from the Alexandria database"}, "ground_state": {"method": "r²SCAN", "program": "dft", "energy_above_hull_meV_per_atom": 29, "magnetic_order": "none"}, "notes_on_the_results": {"notes": ["The parameters are for atoms at rest. Velocities are for the γ ray of 77.3 keV. The splitting has the sign of eQVzz, for the ground level's tabulated quadrupole moment Q of +547 mb (Stone, IAEA, INDC(NDS)-0833, 2021).", "At Au the isomer shift comes out as +4.45 mm/s.", "At Au, a coarser mesh of k-points changes the quadrupole splitting by 0.05 mm/s.", "So its gradient, in 10²¹ V/m², isn't given as a value: Vzz = +1.04 along c and η = 0.", "By Löwdin's projections in the DFT code, Au's d orbitals hold 9.82 electrons, and dxy + dx²−y² − (dxz + dyz)/2 − dz² is +0.01, with z along the axis of Vzz. These counts move charge from anions to cations, so they compare only between sites with like neighbours, and to about 0.03 electron. A positive imbalance makes Vzz more positive, but uneven p orbitals, which aren't counted, often outweigh it.", "The isomer shift is against a source in Pt, from the density at the nucleus by a straight line that is fitted to the measured shifts of 12 sites. It misses those by nearly a fifth of their range, so the shift isn't given as a value."]}, "run_times": {"this_property": ["r²SCAN single point with electric field gradients (6 atoms, 3,888 k-points): 58 s on 4 vCPUs (Intel Xeon).", "r²SCAN single point with electric field gradients on a coarser k-mesh as a check (6 atoms, 1,800 k-points): 22 s on 4 vCPUs (Intel Xeon).", "r²SCAN single point (6 atoms, 864 k-points): 12 s on 4 vCPUs (AMD EPYC).", "Together these used 6.1 vCPU-minutes."]}}